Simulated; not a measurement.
{"formula": "Ba2IrAgN", "space_group": "P4/mmm", "property": "plasma frequency and Fermi velocity", "method": {"name": "r²SCAN+rVV10", "program": "The DFT code and BoltzTraP2 26.3.1", "known_error": "In our tests on 28 metals, its plasma frequencies missed the measured ones by 13% in the median and were mostly too high, most of all in the magnets Fe and FeSn, at 1.7 and 2.6 times the measured."}, "notes": ["BoltzTraP2 interpolated the bands from 165 irreducible k-points. The sums over the Fermi surface are at 300 K, without spin–orbit coupling. The plasma frequency is Drude's, unscreened. All electrons are taken to have one mean free path λ, which isn't calculated. Correlations that make electrons heavier are left out."], "structure": {"cell": {"a": 5.758, "c": 3.763}, "sites": [["Ba", "2e", 0, 0.5, 0.5], ["Ir", "1a", 0, 0, 0], ["Ag", "1c", 0.5, 0.5, 0], ["N", "1b", 0, 0, 0.5]], "relaxed_in": "r²SCAN+rVV10", "starting_structure": "a calculated one from the Open Quantum Materials Database"}, "values": {"plasma_frequency_eV": 4.27, "rms_fermi_velocity_1e5_m_per_s": 6.87, "resistivity_times_mean_free_path_1e-16_ohm_m2": 19.2, "lowest_plasma_frequency_eV": 3.31, "highest_plasma_frequency_eV": 5.72, "resistivity_times_mean_free_path_along_best_axis_1e-16_ohm_m2": 12.1, "resistivity_times_mean_free_path_along_worst_axis_1e-16_ohm_m2": 27.2}, "ground_state": {"method": "r²SCAN+rVV10", "program": "dft", "energy_above_hull_meV_per_atom": 0, "magnetic_order": "none"}, "notes_on_the_results": {"notes": ["The plasma frequency is 3.31 eV in the ab plane and 5.72 along c, with a root mean square of 4.27. On their own k-mesh, these sums have 0.37 states per eV and atom at the Fermi level.", "The resistivity times λ is 27.2 × 10⁻¹⁶ Ω m² in the ab plane and 12.1 along c, with a harmonic mean of 19.2."]}, "run_times": {"this_property": ["r²SCAN+rVV10 single point with band energies, 2 runs (5 atoms, 350 k-points): 11 s (bands at 165 k-points) and 13 s (bands at 70 k-points) on 4 vCPUs (AMD EPYC).", "r²SCAN+rVV10 single point with band energies (5 atoms, 350 k-points, bands at 320 k-points): 11 s on 16 vCPUs (AMD EPYC).", "BoltzTraP2, band interpolation and Boltzmann transport, 2 runs (5 atoms, 4 bands): 5 s (70 irreducible k-points) and 5 s (165 irreducible k-points) on 4 vCPUs (AMD EPYC).", "Together these used 5.2 vCPU-minutes."]}}